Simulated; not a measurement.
{"formula": "AgScSe2", "space_group": "P-42_1m", "property": "spin–orbit splittings at the band edges", "method": {"name": "r²SCAN with spin–orbit coupling", "program": "dft", "known_error": "In our tests on 11 semiconductors with no atom heavier than tellurium, r²SCAN's split-off energies were typically 5% under the measured ones (in Carrier and Wei, arXiv:cond-mat/0403409), while its gaps are usually too narrow, and its spin splittings have had only one test against measurement (Sakano et al., arXiv:1205.3005)."}, "notes": ["The bands, and so the gap, were made self-consistent with spin–orbit coupling, with no atom moved.", "Coordinates of k are in the reciprocal axes of the conventional cell.", "The remaining notes are on the crystal's structure and ground state.", "r²SCAN puts Cu's and Ag's filled d levels too high, so such a compound's gap is typically 0.6 to 1.1 eV too narrow, and can close."], "caution": "Some of these results are doubtful; see the notes after them.", "values": {"r²SCAN_gap_without_the_coupling_eV": 0.8, "r²SCAN_gap_with_the_coupling_eV": 0.8, "valence_top_at": "Γ", "conduction_bottom_at": "near k = (0, 0, 0.03)", "valence_spin_splitting_meV": 0, "valence_spin_splitting_coefficient_α_eV_Å": 0.1, "conduction_spin_splitting_meV": 0}, "structure": {"cell": {"a": 6.585, "c": 4.045}, "sites": [["Ag", "2a", 0, 0, 0], ["Sc", "2c", 0, 0.5, 0.2048], ["Se", "4e", 0.1983, 0.6983, 0.713]], "relaxed_in": "r²SCAN", "starting_structure": "a calculated one from the Alexandria database"}, "ground_state": {"method": "r²SCAN", "program": "dft", "energy_above_hull_meV_per_atom": 35, "magnetic_order": "none"}, "notes_on_the_results": {"notes": ["r²SCAN's gap with the coupling, 0.80 eV, is well under HSE06's with spin–orbit coupling, 1.37, which can make the spin splittings many times too large.", "Without the coupling, neither edge is a threefold level that lies clear of the other bands, so no split-off energy is given.", "Spins at the valence edge: the band's two branches lie within 1 meV of each other. Near Γ they part by 2αk, with a linear coefficient α of 0.10 eV Å across [0 0 1] and next to nothing along it. The spins turn the opposite way to k as k goes round the point, in Dresselhaus's pattern. Their component along any one axis makes up at most 50% of their squared length, with each direction of k weighted by its splitting squared. Rashba's pattern makes up 0% of the spins' squared length, with the same weights.", "Spins at the conduction edge: the band's two branches lie within 1 meV of each other. The edge lies 0.048 Å⁻¹ from Γ, where time reversal makes them meet, and 7.4 meV lower than the band there. That is more than the splitting, so the edge has been moved by something else, and no linear coefficient describes it.", "The remaining notes are on the crystal's structure and ground state.", "Another structure of this formula, one from the Materials Project in space group P-3m1, lies 35 meV per atom below the crystal."]}, "run_times": {"this_property": ["r²SCAN+SOC single point with band energies (8 atoms, 80 k-points, with a search for the band edges over many further k-points): 13 s on 16 vCPUs (AMD EPYC)."]}}